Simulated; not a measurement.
{"property": "capture of carriers at a defect's level", "host": "α-quartz SiO₂", "formula": "SiO2", "space_group": "P3_221", "defect": "N on a site of O next to an interstitial Na", "symbol": "N_O–Na_i", "level": "(-1/-2)", "method": "Every value is calculated by DFT, and not measured, in our plane-wave PAW DFT code. Each is under its method's name: the screened hybrid HSE06; DD-r²SCAN, which is r²SCAN with a share of 1/ε∞ = 0.417 of unscreened exact exchange; the middle-range hybrid HISS; or plain r²SCAN, whose gap is too narrow. The cell has 144 sites, on r²SCAN's lattice, with one mean-value k-point and smooth cutoffs centred on 510 eV (HSE06 and HISS) and 540 eV (DD-r²SCAN and r²SCAN). Each charge's start came from a search of many sites, shapes and spins in r²SCAN and HSE06, on an earlier build. HSE06 relaxed those starts. To find two states that a downhill path joins, one charge's structure is then given the other charge and relaxed. Each method relaxed both states at those spins, and followed each along the line through the minima, with closed shells kept unpolarised. Lower electronic states were searched for at both minima's structures, and not at the other points. The points take a looser SCF tolerance than the default, which moved a test's energy by under 0.2 meV. Where the carrier leaves its orbital on the defect, the difference of the two curves is extended as a straight line. Levels have Kumagai and Oba's correction (Phys. Rev. B 89, 195205), and count from that method's own band edges. The ions beyond the cell are added, as a second vibration that a point charge displaces, to the relaxation energies, Huang–Rhys factors, light, barriers and cross-sections. Cross-sections follow Alkauskas, Yan and Van de Walle (Phys. Rev. B 90, 075202), on each method's anharmonic curves. All take HSE06's electron–phonon coupling with the bands within 26 meV of the edge, uncorrected for the cell's charge, and a point charge's Sommerfeld factor at HSE06's harmonic mean mass. That analysis is by our own code. There is no spin–orbit coupling, dispersion term, vibrational entropy or narrowing of the gap by vibrations.", "lab_check": {"result": "This kind missed most of the marks that were set before it was compared with measurements. Only its levels passed. The figures are HSE06's, mostly for Si, Ge and GaN, and no gate oxide or silicon nitride was checked.", "levels": "Passed in HSE06 and DD-r²SCAN, and missed in the other two. 55 of 57 were found, and missed by 0.13 eV on average (10% of the gap), and by up to 0.67. DD-r²SCAN's missed by 0.13, HISS's by 0.18 and r²SCAN's by 0.28. Differences within a host missed by 0.14 eV, which is 90% of their mean size, though those over 0.2 eV had the right sign in 93% of pairs. The only three in oxides (Ga₂O₃ and ZnO) were all about 0.4 eV too shallow (34 to 71% of their depth). HSE06's gaps of GaN and AlN are 8% too narrow, and the other hybrids' 5 to 16% too wide. Oxides' gaps may be further off.", "relaxation_energies": "Missed. 20 were too large by 0.17 eV on average (53% of the measured mean), as an offset and not a factor, and the other hybrids' were larger still. In GaN about 0.07 eV of that comes from how the measured ones are defined. Changes within a host were good to 28%, and those over 0.1 eV had the right sign in 96% of pairs. Ten phonon energies were 37% too low, largely as they leave out the ions beyond the cell.", "light": "Missed. All 16 energies were too low, by 0.45 eV on average (17%; DD-r²SCAN's missed by 12% and HISS's by 11%) and by up to 1.3 in ZnO, though changes over 0.2 eV within a host all had the right sign. Ten widths in GaN were within 11% on average, but their order was unreliable.", "cross_sections": "Missed badly. 30 of 44 got a value. The 16 that release under three times their relaxation energy were off by a median factor of 10, and by up to 10⁵. The other 14 were off by a median factor of about 6,000, and by up to 10¹⁰ or more, nearly all too low, as were all 7 at attractive centres.", "barriers": "Missed. The cross-sections' own had a value for only 11, which missed by 0.02 eV on average, or as much as their size. Of the 16 classical barriers on the curves, 8 were under 0.1 eV, and the rest were 0.12 to 2.3 eV. So a high barrier or a small cross-section here doesn't show that the real capture is slow."}, "known_error": "A random sample, of 69 levels of 25 defects, was repeated in HSE06 in a cell about twice as large, at one k-point. In gaps over 2 eV the levels moved by 0.3% of the gap on average, the relaxation energies by 1.5% of their mean and the barriers by 5% of theirs. In narrower gaps those were 1.3%, 7% and 27%, the last mostly in a few cases. Cross-sections typically moved under twofold, but at worst by over 10⁵ (in Ge). By the later, fuller set of those repeats, about one in nine distances between the minima, and one in seven Huang–Rhys factors, moved by 10% or more. Searching 26 crossings in all coordinates changed their barriers by about 20% of their mean, and lowered 5 by over 0.1 eV. In a small cell, VASP's HSE06 repeated 172 sums of the two relaxation energies to 0.3% of their mean in the wider gaps, and to 0.5% in the narrower. In one more it ended in another electronic state, and was 55% higher. A barrier that rests on an extended curve is rough. Searching 61 defects again, with three times the random moves, found a lower state at 7 of their 183 stable charges (4%).", "definitions": "Q is the mass-weighted distance along the straight line from the higher charge's minimum (x = 0) to the lower's (x = 1). A charge's relaxation energy is its energy at the other's structure above its own minimum. Its phonon energy is from the cell's curvature along Q about that minimum, and its Huang–Rhys factor counts the phonons in its relaxation. A barrier on the curves is the least classical energy at which the two states meet, with the carrier at its band's edge. Tunnelling or a crossing off the line can make a real activation energy far lower, and a repulsive centre's field adds to it. Marcus's is (released − λ)²/4λ, for the mean relaxation energy λ, where the two are within twofold. A capture is inverted if it releases more than the final charge's relaxation energy. Light's energies are vertical ones, between the level and that band's edge. They're given where they lie in the gap and both charges keep the carrier on the defect, and don't show that it glows. A width is at half height, for a Gaussian. It takes one vibration along the line for all those in the cell, and so is narrower than they would give wherever soft and stiff ones both take part. A cross-section is for direct capture by many phonons alone, into one final structure, and is the coefficient over √(3kT/m), with the density-of-states mass. It leaves out capture through excited or hydrogen-like states, other vibrations, Auger capture and light, so a real one can be far larger. The carrier is taken to be in its band, though many oxides trap holes by themselves. A host's atom between the sites, with an empty site beside it, has sometimes just swung aside by about 1 Å, with its bonds whole. A small v is a vacancy.", "notes_with_values_in_HSE06_unless_they_name_another_method": ["Some of these results are doubtful; see the notes after them."], "band_gap_eV": {"HSE06": 7.82, "DD-r²SCAN": 10.58, "HISS": 8.97, "r²SCAN": 6.61}, "level_above_valence_band_eV": {"HSE06": 5.96, "DD-r²SCAN": 8.48, "HISS": 6.87, "r²SCAN": 5.19}, "distance_between_the_minima_u½Å": {"HSE06": 8.31, "DD-r²SCAN": 13.0, "HISS": 8.48, "r²SCAN": 8.36}, "longest_move_of_an_atom_Å": {"HSE06": 0.63, "DD-r²SCAN": 1.3, "HISS": 0.61, "r²SCAN": 0.64}, "part_of_each_relaxation_energy_from_ions_beyond_the_cell_eV": 0.33, "states": [{"charge": -1, "net_spin_μB": 1, "structure_in_HSE06": "One Si lies between the sites, with 3 O at 1.60 to 1.65 Å. One Na lies between the sites, with 4 O at 2.13 to 2.72 Å and 1 N at 2.21 Å. One N lies on a 2-fold site of O, with 2 Si at 1.61 Å and 1 Na at 2.21 Å. A 4-fold site of Si is empty, 1.09 Å from the Si, 2.31 Å from the Na and 4.41 Å from the N.", "relaxation_energy_eV": {"HSE06": 2.75, "DD-r²SCAN": 3.58, "HISS": 3.08, "r²SCAN": 2.51}, "phonon_energy_meV": {"HSE06": 21, "DD-r²SCAN": 39, "HISS": 21, "r²SCAN": 21}, "Huang_Rhys_factor": {"HSE06": 120.0, "DD-r²SCAN": 87.0, "HISS": 130.0, "r²SCAN": 100.0}}, {"charge": -2, "net_spin_μB": 0, "structure_in_HSE06": "One Si lies between the sites, with 3 O at 1.63 to 1.69 Å and 1 Si at 2.47 Å. One Na lies between the sites, with 4 O at 2.13 to 2.77 Å and 1 N at 2.27 Å. One N lies on a 2-fold site of O, with 2 Si at 1.61 Å and 1 Na at 2.27 Å. A 4-fold site of Si is empty, 1.64 Å from the Si, 2.11 Å from the Na and 4.30 Å from the N.", "relaxation_energy_eV": {"HSE06": 2.43, "DD-r²SCAN": 3.3, "HISS": 2.58, "r²SCAN": 2.28}, "phonon_energy_meV": {"HSE06": 29, "DD-r²SCAN": 30, "HISS": 30, "r²SCAN": 29}, "Huang_Rhys_factor": {"HSE06": 74.0, "DD-r²SCAN": 100.0, "HISS": 79.0, "r²SCAN": 70.0}}], "electron_capture": {"reaction": "N_O–Na_i(-1) + e⁻ → N_O–Na_i(-2)", "centre": "repulsive", "energy_released_eV": {"HSE06": 1.86, "DD-r²SCAN": 2.1, "HISS": 2.11, "r²SCAN": 1.42}, "barrier_on_the_curves_eV": {"HSE06": 0.09, "HISS": 0.06}, "Marcus's_barrier_eV": {"HSE06": 0.05, "DD-r²SCAN": 0.13, "HISS": 0.05, "r²SCAN": 0.1}, "absorbed_light_that_frees_the_carrier_eV": {"HSE06": 4.61, "DD-r²SCAN": 5.68, "HISS": 5.19, "r²SCAN": 3.93}, "doubts_on_the_cross_section": "In HSE06 and HISS the curves cross close to the minimum at which the coupling was taken, where a coupling that is linear in the move vanishes, so the cross-section may be off tenfold or more, mostly by being too small. With the coupling at N_O–Na_i(-2) instead, HSE06 gives 9.7e-19 cm², though that coupling may be another orbital's. A point charge overstates the repulsion of so heavy or weakly screened a carrier.", "direct_multiphonon_cross_section_at_300_K_cm²": {"HSE06": 7.4e-20, "HISS": 1.2e-19, "r²SCAN": 2.2e-21}, "its_range_among_the_hybrids_in_decades": 0.2, "in_HSE06": {"coupling_eV_per_u½Å": 0.13, "coupling_taken_at": "N_O–Na_i(-1)", "Sommerfeld_factor_at_300_K": 3.5e-05, "coefficient_at_300_K_cm³_per_s": 1.2e-12, "cross_section_cm²": {"150 K": 8.7e-22, "450 K": 6.1e-19}, "its_activation_energy_near_300_K_eV": 0.15}}, "hole_capture": {"reaction": "N_O–Na_i(-2) + h⁺ → N_O–Na_i(-1)", "centre": "attractive", "energy_released_eV": {"HSE06": 5.96, "DD-r²SCAN": 8.48, "HISS": 6.87, "r²SCAN": 5.19}, "barrier_rests_on_an_extended_curve_in": "HSE06 and DD-r²SCAN", "barrier_on_the_curves_eV": {"DD-r²SCAN": "over 2.5", "HISS": "not found, as too few points count", "r²SCAN": "not found, as the level stops moving"}, "Marcus's_barrier_eV": {"HSE06": 1.1, "DD-r²SCAN": 1.85, "HISS": 1.44, "r²SCAN": 0.82}, "emitted_light_eV": {"HSE06": 3.21, "DD-r²SCAN": 4.9, "HISS": 3.78, "r²SCAN": 2.68}, "its_width_at_0_K_eV": {"DD-r²SCAN": 0.62, "HISS": 0.66, "r²SCAN": 0.53}, "doubts_on_the_cross_section": "An attractive centre often captures much faster through its hydrogen-like states.", "direct_multiphonon_cross_section_at_300_K_cm²": {"HSE06": "under 1e-24"}, "in_HSE06": {"coupling_eV_per_u½Å": 0.018, "coupling_taken_at": "N_O–Na_i(-1)", "Sommerfeld_factor_at_300_K": 130.0}}, "agreement_between_methods": {"the_level_lies": {"in the gap's upper half": "HSE06, DD-r²SCAN, HISS and r²SCAN"}, "the_lower_barrier_on_the_curves_is": {"the electron's": "HSE06 and DD-r²SCAN"}, "the_electron's_capture_is": {"not inverted": "HSE06, DD-r²SCAN, HISS and r²SCAN"}, "the_hole's_capture_is": {"inverted": "HSE06, DD-r²SCAN, HISS and r²SCAN"}, "range_of_λ_among_the_hybrids_as_percent_of_its_mean": 29}, "atoms_in_HSE06": {"orbital_that_takes_the_carrier": "By Löwdin's projections at x = 0.5 and one k-point, which can make like atoms differ, it has 55% on Si1 (mostly p), 9% on Si4 (mostly p), 6% on O2 (mostly p), 6% on O6 (mostly p) and 5% on O3 (mostly p), and 1% on the half of the atoms that is furthest from the defect.", "bonds_and_near_distances_that_change_most_Å_from_-1_to_-2": ["Si1–Si4 3.463 → 2.468", "O5–Na1 2.452 → 2.772", "Si4–O8 1.603 → 1.714", "O1–Na1 2.201 → 2.308", "Si4–O7 1.615 → 1.702", "O6–Si4 1.611 → 1.681"], "columns": "atom | place at x = 0, in Å from the defect's middle | move to x = 1, in Å | moments at x = 0 and 1, in μB | Bader charges likewise", "nearest_atoms": ["Si1 | 0.60 -2.27 -0.13 | -0.14 -0.49 -0.27 | 0.58 0.00 | 2.58 1.98", "Na1 | -0.51 0.71 -0.09 | 0.20 -0.19 -0.13 | 0.00 0.00 | 0.87 0.88", "N1 | -0.51 2.91 -0.21 | -0.05 -0.14 -0.06 | 0.00 0.00 | -2.35 -2.36", "O1 | -0.61 -1.37 -0.81 | 0.00 -0.25 -0.24 | 0.06 0.00 | -1.69 -1.69", "O2 | 0.19 -2.87 1.30 | -0.18 -0.01 -0.14 | 0.08 0.00 | -1.68 -1.68", "Si2 | -1.96 3.09 0.46 | -0.01 -0.08 0.02 | 0.00 0.00 | 3.30 3.30", "Si3 | 0.51 3.29 -1.40 | -0.04 -0.01 0.00 | 0.00 0.00 | 3.30 3.30", "O3 | 1.96 -1.39 -0.18 | -0.13 -0.47 -0.19 | 0.08 0.00 | -1.68 -1.68", "O4 | 0.29 -0.11 1.71 | -0.07 0.06 0.05 | 0.00 0.00 | -1.62 -1.63", "O5 | -2.51 1.62 0.99 | -0.04 -0.05 0.02 | 0.00 0.00 | -1.69 -1.69", "O6 | -0.21 -4.16 -2.19 | -0.50 -0.23 -0.28 | 0.05 0.00 | -1.69 -1.69", "O7 | 1.84 -5.20 -0.83 | 0.15 0.02 -0.01 | 0.03 0.00 | -1.69 -1.69", "Si4 | 0.37 -5.46 -1.44 | 0.01 0.43 0.08 | 0.03 0.00 | 3.35 3.14", "O8 | 0.45 -6.61 -2.56 | 0.13 0.24 0.14 | 0.00 0.00 | -1.67 -1.66", "O9 | -2.02 -4.57 -4.05 | -0.24 0.33 -0.47 | 0.00 0.00 | -1.68 -1.68"]}, "curves_in_HSE06": {"columns": "x | Q in u½Å | the cell's energy in eV above its own minimum, of N_O–Na_i(-1) | of N_O–Na_i(-2). Brackets mark a point that the curve leaves out, as one charge's electrons are changing their state there or before it, and a dash one that wasn't obtained.", "points": ["-0.72 | -6.01 | 2.604 | 5.520", "-0.54 | -4.52 | 1.412 | 4.252", "-0.37 | -3.08 | 0.621 | 3.321", "-0.21 | -1.73 | 0.183 | 2.677", "0.00 | 0.00 | 0.000 | 2.093", "0.17 | 1.38 | 0.095 | 1.726", "0.33 | 2.77 | 0.339 | 1.361", "0.50 | 4.15 | 0.688 | 0.953", "0.67 | 5.54 | 1.130 | 0.524", "0.83 | 6.92 | 1.699 | 0.159", "1.00 | 8.31 | (2.422) | 0.000", "1.16 | 9.67 | (3.099) | 0.219", "1.26 | 10.50 | (3.579) | 0.631", "1.38 | 11.44 | – | 1.438", "1.49 | 12.34 | – | 2.646"]}, "host_crystal": {"primitive_cell_Å": ["4.9192 0.0000 0.0000", "-2.4596 4.2602 0.0000", "0.0000 0.0000 5.4160"], "supercell_matrix": [[-2, 1, 0], [-2, -3, 0], [2, 1, 2]], "nearest_image_Å": 13, "means_over_directions_in_r²SCAN": {"optical_permittivity": 2.4, "static_permittivity": 4.5, "mean_longitudinal_optical_phonon_meV": 124}, "masses_of_one_band_and_valley_in_HSE06": {"electron": {"density_of_states": 0.49, "harmonic_mean": 0.49}, "hole": {"density_of_states": 4.2, "harmonic_mean": 3.0}}}, "notes_on_the_results": {"notes_with_values_in_HSE06_unless_they_name_another_method": ["This N_O–Na_i(-1) lies 0.77 eV above the lowest that was found at that charge, and so is metastable. The level between the two charges' lowest states is at 6.73 eV from the valence band's edge.", "N_O–Na_i(-1) is never the lowest charge (a negative U), by at least 0.78 eV: 0 and -2 are equal at 7.51 eV from the valence band's edge.", "At the other charge's structure N_O–Na_i(-2) has a lower electronic state than the one whose values are given: by 0.27 eV in DD-r²SCAN (net spin 0 μB).", "In the search for starts this pair at -2 lay above its separated parts at every Fermi level, so there it isn't bound, and would last only while they can't move.", "In HSE06 the carrier changes its orbital on the defect between the minima. The curves keep to one orbital, so barriers beyond that change are less sure.", "In HSE06, DD-r²SCAN, HISS and r²SCAN an atom moves by over 0.6 Å, so one straight vibration describes the change only roughly.", "In DD-r²SCAN an atom ended over 0.25 Å from its start, so the values are for another structure than HSE06's.", "In r²SCAN the level stops moving along the line before it reaches the valence band. An excited state, which an extended curve may follow, or other motions could still take it there, so this doesn't show that holes are captured slowly.", "In r²SCAN the carrier moves to other atoms on the way to the valence band, and the curves follow it. Its first orbital might still reach the band.", "A level that involves a strongly relaxed state can depend on the cell. "]}, "run_times": ["HSE06 relaxation and search for lower electronic states in our DFT code, 4 runs (145 atoms): 24 to 31 s each on one H100.", "HSE06 in our DFT code: both charges' relaxations, the points of both curves, and the searches for lower electronic states (145 atoms): 142 s on one H100.", "HSE06 relaxation of the perfect supercell, and band edges in the primitive cell, in our DFT code (144 atoms): 15 s on one H200.", "HSE06 electron–phonon couplings with the band edges in our DFT code (145 atoms): 101 s on one H100.", "DD-r²SCAN in our DFT code: both charges' relaxations, the points of both curves, and the searches for lower electronic states (145 atoms): 300 s on one H100.", "DD-r²SCAN relaxation of the perfect supercell, and band edges in the primitive cell, in our DFT code (144 atoms): 14 s on one H200.", "HISS in our DFT code: both charges' relaxations, the points of both curves, and the searches for lower electronic states (145 atoms): 213 s on one H100.", "HISS relaxation of the perfect supercell, and band edges in the primitive cell, in our DFT code (144 atoms): 24 s on one H200.", "r²SCAN in our DFT code: both charges' relaxations, the points of both curves, and the searches for lower electronic states (145 atoms): 742 s on 32 vCPUs (Intel Xeon 6975P-C).", "r²SCAN relaxation of the perfect supercell, and band edges in the primitive cell, in our DFT code (144 atoms): 10 s on 32 vCPUs (AMD EPYC)."]}